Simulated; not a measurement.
{"material": "amorphous Ge₃₀Ag₁₉Te₅₁", "nominal_atomic_percent": {"Ag": 19.0, "Ge": 30.0, "Te": 51.0}, "how_its_cells_were_made": "The learned potential PET-MAD-S 1.6 cooled 6 melts of about 100 atoms (starting temperature 900 to 1000 K) at 7.2 to 8.2 K/ps, under 1 GPa and with its pressure corrected to DFT's, to 45% of their starting temperature, and then to 300 K in a few ps. VASP, in r²SCAN+rVV10 without spin, then relaxed each glass's atoms and volume at 0 K. The melts were cooled under a load, which was chosen to bring six trial glasses near their measured densities. So fast a quench leaves more disorder than a real glass has, and the composition may really crystallise or unmix.", "cell": "Number 6 of 6. One cell's values scatter about the glass's.", "atoms_in_the_cell": {"Ag": 20, "Ge": 31, "Te": 53}, "structure": {"method": "A learned potential's quench, last relaxed in r²SCAN+rVV10 by our DFT code.", "cubic_cell_side_angstrom": 14.401, "positions_angstrom": {"Ag": [[3.66, 6.93, 9.57], [7.08, 12.23, 10.86], [5.63, 13.84, 0.33], [6.93, 7.49, 13.11], [3.51, 0.65, 9.2], [1.38, 3.32, 12.34], [14.28, 4.28, 3.93], [3.83, 9.55, 3.89], [9.82, 2.86, 7.99], [12.86, 12.67, 9.58], [13.13, 8.46, 3.06], [5.83, 7.7, 2.67], [1.66, 12.49, 6.71], [10.13, 7.39, 9.17], [2.48, 0.75, 13.22], [3.13, 13.97, 4.24], [9.75, 9.19, 4.2], [9.81, 14.0, 7.18], [1.41, 1.74, 3.41], [4.22, 6.46, 12.27]], "Ge": [[6.86, 4.44, 11.35], [1.25, 11.51, 12.69], [13.92, 6.71, 11.41], [9.93, 11.38, 7.87], [9.43, 13.52, 10.98], [8.27, 7.85, 5.94], [1.13, 9.45, 9.46], [6.01, 1.44, 8.85], [3.77, 11.75, 12.06], [1.38, 12.78, 2.61], [10.92, 8.47, 14.31], [9.24, 13.31, 4.81], [6.2, 4.68, 5.92], [5.08, 10.34, 13.78], [5.32, 5.11, 2.11], [11.9, 5.33, 11.45], [13.77, 3.09, 9.71], [10.32, 5.1, 1.86], [2.94, 6.11, 5.73], [0.39, 8.0, 5.96], [7.82, 10.97, 2.12], [8.36, 2.11, 2.05], [4.48, 12.82, 8.18], [4.31, 3.39, 0.49], [4.21, 1.67, 5.24], [0.42, 7.78, 13.49], [9.99, 1.8, 13.2], [13.58, 10.43, 1.3], [7.96, 12.7, 0.17], [12.71, 12.6, 5.32], [13.09, 2.29, 7.02]], "Te": [[10.95, 11.8, 3.39], [12.52, 6.63, 1.01], [8.12, 2.46, 10.18], [13.35, 13.17, 1.42], [4.42, 3.69, 12.17], [0.58, 0.65, 5.8], [10.69, 11.24, 10.45], [7.46, 14.32, 3.07], [7.63, 4.35, 3.25], [7.2, 2.02, 14.1], [12.33, 10.49, 6.99], [1.16, 1.04, 10.64], [1.84, 10.7, 0.87], [4.86, 14.11, 11.99], [1.21, 5.15, 10.2], [8.49, 8.39, 1.74], [7.61, 10.48, 12.9], [1.9, 4.69, 0.3], [4.55, 7.87, 0.21], [0.4, 11.13, 4.51], [8.24, 4.78, 13.57], [9.96, 7.05, 12.15], [11.51, 5.0, 8.91], [8.43, 5.49, 7.14], [6.48, 6.84, 10.37], [2.35, 8.67, 11.72], [4.4, 4.68, 7.97], [0.47, 5.28, 6.38], [10.91, 2.39, 1.36], [10.37, 13.43, 13.63], [2.73, 8.6, 7.54], [13.1, 9.93, 13.06], [8.35, 9.23, 8.24], [10.82, 2.34, 5.39], [5.59, 7.71, 5.36], [11.47, 4.89, 4.3], [14.4, 13.9, 13.19], [11.87, 8.02, 5.53], [12.74, 3.01, 12.35], [4.22, 11.87, 5.69], [11.74, 0.66, 8.74], [4.8, 10.69, 9.85], [7.2, 13.43, 8.41], [2.61, 2.5, 7.25], [0.0, 3.09, 1.5], [1.79, 7.66, 3.62], [3.56, 1.01, 1.38], [3.64, 4.05, 3.96], [6.7, 1.97, 6.25], [5.15, 11.37, 1.84], [13.17, 8.32, 9.49], [1.07, 12.07, 9.43], [7.65, 11.14, 4.79]]}}, "density": {"method": "The volume that VASP's r²SCAN+rVV10 gave after the learned potential's quench.", "known_error": "It was about 4% under the measured density in 32 chalcogenide glasses and films.", "g_per_cm3": 6.21}, "thermal_conductivity": {"method": "Calculated by the harmonic theory of Allen and Feldman, in r²SCAN+rVV10 without spin, by our plane-wave PAW DFT code. That relaxed the cell's atoms again at its volume, to 0.003 eV/Å, and found its force constants by perturbation theory, at 420 eV and Γ. They were interpolated to 4×4×4 wavevectors. The long-ranged forces of the Born charges are left out in this cell, where the filled and empty levels at that k-point, which may be a defect's, lie within 0.5 eV, and the levels there are smeared by 0.05 eV. A mode's diffusivity sums its couplings to the others by the heat flux, and we gave that sum's delta function a Gaussian's standard deviation of 0.29 meV, which is four spacings of the lower half of the modes. The modes have Bose–Einstein statistics, and the structure is frozen at every temperature. Anharmonicity, the long free paths of sound waves, any electrons' heat and a film's interfaces are left out.", "known_error": "It usually reads low, and it failed its check on changes. For about 35 chalcogenide glasses and films at room temperature, it gave a median of about 0.75 of the measured value, and 0.6 to 1.15 for eight in ten. Most bulk selenides read about 0.7, as did Ge₂Sb₂Te₅, the best-measured film, while one laboratory's films and two Te-rich glasses mostly read high. It followed the changes among bulk Ge–Ga–Se glasses, but among like tellurides it did worse than assuming none. Other temperatures are unchecked, and many such glasses soften or crystallise below 600 K.", "at_300_k_w_per_m_k": 0.165, "along_x_y_and_z_at_300_k_w_per_m_k": [0.166, 0.164, 0.166], "by_temperature_w_per_m_k": {"100 K": 0.154, "150 K": 0.161, "200 K": 0.163, "250 K": 0.165, "300 K": 0.165, "400 K": 0.166, "500 K": 0.166, "600 K": 0.167}}, "run_times": ["r²SCAN+rVV10 relaxation, perturbation theory and Allen–Feldman sums in our DFT code (104 atoms): 3,755 s on 16 vCPUs (AMD EPYC)."]}